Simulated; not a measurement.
{"film": "amorphous In–Ga–Zn oxide (In:Ga:Zn = 3:1:2)", "defect": "an oxygen vacancy", "method": "Plane-wave PAW DFT in VASP 6.6.1, with the potentials In_d, Ga_d_GW, Zn, O and H, at 450 eV, in a periodic amorphous cell of about 72 metal atoms, made self-consistent at the one k-point (¼, ¼, ¼). Each run begins with a rough one in PBEsol, which in a charged cell gives a BRMIX warning, as it starts from neutral atoms. Every run is a single point at a structure that r²SCAN relaxed in our DFT code, in a cell that a learned potential had quenched. A defect's structure is a minimum from a search about one site. It needn't be the lowest there, nor its charge the stable one. The cell has one defect for about 100 O, and a uniform background cancels any charge. Its O are matched to the perfect film's by the least movement, which also names any vacant site, and a distance from the defect is from the nearest of that site and its H. The O K edge is the absorption of X-rays by one O's 1s electron, in the dipole approximation, as the mean of three polarisations. The cell is made self-consistent, without spin, with a whole 1s electron or half of one taken from that O and from the cell, in the meta-GGA r²SCAN or LAK. With that density held, the empty levels are found at four special k-points. A line's energy is its level, plus the cost in total energy of the whole hole in the same functional, plus one constant for each method, which puts crystalline ZnO's highest peak at 537.6 eV, the median of seven published spectra, which span 1.1 eV. Lines are Gaussians, 1 eV wide at half height, and there are no vibrations or excitations of a second electron. Everything is for 528 to 548 eV. The edge is where the cross-section first reaches 0.25 Mb, the mean energy is weighted by it, and a peak is a maximum that stands out by 3% of the highest. An initial-state shift is the depth of r²SCAN's 1s level with no hole, less the mean in the perfect cell. For that, the levels of the half of the atoms that lie furthest from the defect are aligned with the perfect cell's. The O is the hydroxyl's, or at a vacancy the one within 4 Å whose level the vacancy changes most, up or down. It's compared with the O at the same site of the perfect film. A film's spectrum would be the mean over all its O. In, Ga and Zn count as bonded to O within 2.65, 2.35 and 2.5 Å, and to H within 2.45, 2.2 and 2.25, and H to O within 1.3.", "film's_making": "The film is modelled by 7 cubic, periodic and stoichiometric cells of 168 atoms, with no surface and no hydrogen of their own. A learned potential cooled each from a melt, at 10 K/ps from 1,900 to 700 K, at no pressure. 1 more of this film's cells was dropped for beginning to crystallise. r²SCAN relaxed the cells to zero pressure, though a cube keeps a shear stress of about 1 GPa, and aged them: it put a vacancy (neutral, and +2) or a proton at each O, or a hydride beside each metal atom, relaxed, undid that and relaxed again, and kept any form that was over 0.04 eV lower with no O–O or metal–metal bond. A wider search can still find lower ones. A sputtered or ALD film isn't made so, and its structure may differ.", "known_errors": "At three sites in r²SCAN with a whole hole, a 3×3×3 mesh in place of the four k-points changed the cross-section by 1% on average, and moved the edge and peaks by at most 0.1 eV, though a faint peak can come or go. No larger cell was tried, and no second code has repeated a spectrum.", "lab_check": "Six measured peaks of crystalline β-Ga₂O₃, In₂O₃ and Mg(OH)₂ were compared with our nearest ones. On the scale that we had fixed beforehand, from the highest peaks of ZnO and MgO, r²SCAN's with a whole hole were 1.0 eV off on average, or 30% of the peaks' spacing, which misses our bar of 15%. That matched different peaks of MgO, so after seeing the spectra we set the scale here on ZnO alone. On it the miss is 0.5 eV (15%) with a whole hole in either functional, which is no fresh test. Half a hole does as well on the oxides, but gives no separate first peak in the hydroxide. The heights weren't checked, and we found no measured spectrum of a film like these or of a defect.", "series": "O K edges: oxygen vacancies in amorphous In–Ga–Zn oxide (In:Ga:Zn = 3:1:2)", "cell": {"name": "cell 7, site 76", "atoms_with_no_defect": "In36 Ga12 Zn24 O96", "side_Å": 12.89, "film's_density_g/cm³": 6.19}, "charge": "0", "metals_about_the_vacant_site_in_the_perfect_film": "In2GaZn", "atoms_within_4_Å_of_the_defect_or_described_below,_by_their_numbers_in_this_cell,_xyz_in_Å": "the vacant site: 0.00 0.00 0.00; In 0: -1.47 0.69 0.49; Ga 36: 0.31 -0.96 1.52; O 90: -0.31 2.35 -0.17; O 131: -2.23 0.02 -1.38; In 1: -0.64 -0.38 -2.59; Zn 64: 1.61 2.16 -0.36; O 159: -0.74 -2.56 -1.09; O 128: 2.11 -1.48 1.32; O 138: 2.33 0.89 -1.59; O 147: -0.82 -2.53 1.93; O 149: 0.62 -0.30 3.25; O 74: -1.27 2.10 2.29; O 108: -0.30 1.69 -3.06; Ga 41: -1.72 -3.13 0.42; O 92: 0.84 -1.68 -3.15; O 117: -3.52 1.01 1.01; Zn 62: 1.02 -3.23 -1.83; Zn 50: -3.60 -1.31 -1.11", "about_this_form": ["In r²SCAN this form's highest filled level lies 0.3 to 0.7 eV under the conduction edge. "], "O": "atom 147", "is": "the most changed O within 4 Å", "neighbours_(and_how_many_O_each_metal_has)": "Ga at 1.86 Å (4 O), Ga at 1.89 Å (4 O), Ga at 1.98 Å (3 O)", "from_the_defect_Å": 3.29, "in_the_perfect_film": "Ga at 1.87 Å (4 O), Ga at 1.88 Å (4 O), Ga at 1.89 Å (4 O)", "moved_from_there_Å": 0.28, "initial-state_shift_in_r²SCAN_eV": 0.58, "of_which_the_change_from_the_perfect_film_eV": -0.35, "absorption_in_the_perfect_film": {"cross-section_in_Mb_at_every_0.5_eV_from_528_eV": {"r²SCAN, whole hole": "0.00 0.00 0.00 0.00 0.00 0.00 0.00 0.01 0.03 0.09 0.23 0.47 0.77 1.13 1.35 1.36 1.23 1.05 0.83 0.67 0.70 0.69 0.62 0.66 0.66 0.60 0.55 0.53 0.51 0.50 0.44 0.35 0.30 0.29 0.28 0.27 0.30 0.33 0.33 0.28 0.27", "r²SCAN, half a hole": "0.00 0.00 0.00 0.00 0.00 0.00 0.00 0.02 0.05 0.12 0.23 0.35 0.51 0.76 1.08 1.33 1.41 1.31 1.05 0.94 0.94 0.82 0.79 0.86 0.86 0.79 0.75 0.74 0.75 0.68 0.54 0.44 0.39 0.36 0.34 0.35 0.39 0.39 0.34 0.30 0.28", "LAK, whole hole": "0.00 0.00 0.00 0.00 0.00 0.00 0.00 0.01 0.03 0.10 0.26 0.52 0.83 1.15 1.32 1.30 1.17 0.97 0.77 0.64 0.68 0.68 0.60 0.63 0.64 0.58 0.53 0.51 0.49 0.47 0.43 0.34 0.30 0.28 0.26 0.26 0.29 0.33 0.32 0.27 0.26"}, "peaks_in_eV_(and_Mb)": {"r²SCAN, whole hole": "535.2 (1.38), 538.2 (0.72), 539.7 (0.68), 546.7 (0.34)", "r²SCAN, half a hole": "535.9 (1.41), 539.7 (0.87), 546.3 (0.40)", "LAK, whole hole": "535.1 (1.33), 538.2 (0.70), 539.8 (0.64), 546.6 (0.33)"}, "edge_eV": {"r²SCAN, whole hole": 533.05, "r²SCAN, half a hole": 533.1, "LAK, whole hole": 532.97}, "mean_energy_eV": {"r²SCAN, whole hole": 538.71, "r²SCAN, half a hole": 539.16, "LAK, whole hole": 538.64}}, "absorption_with_the_defect": {"cross-section_in_Mb_at_every_0.5_eV_from_528_eV": {"r²SCAN, whole hole": "0.00 0.00 0.00 0.00 0.00 0.00 0.02 0.06 0.14 0.29 0.46 0.65 0.92 1.10 1.22 1.26 1.00 0.71 0.64 0.70 0.72 0.75 0.76 0.72 0.58 0.49 0.47 0.49 0.47 0.42 0.35 0.31 0.31 0.31 0.31 0.31 0.34 0.34 0.31 0.30 0.30", "r²SCAN, half a hole": "0.00 0.00 0.00 0.00 0.00 0.02 0.05 0.09 0.16 0.27 0.39 0.55 0.71 0.92 1.28 1.42 1.16 0.88 0.81 0.87 0.90 0.95 0.99 0.91 0.75 0.67 0.67 0.68 0.62 0.51 0.42 0.40 0.39 0.38 0.37 0.39 0.40 0.37 0.35 0.34 0.34", "LAK, whole hole": "0.00 0.00 0.00 0.00 0.00 0.00 0.02 0.07 0.17 0.31 0.48 0.68 0.93 1.08 1.18 1.19 0.92 0.67 0.63 0.69 0.71 0.71 0.72 0.70 0.57 0.47 0.45 0.46 0.45 0.40 0.35 0.31 0.31 0.31 0.29 0.30 0.33 0.34 0.30 0.29 0.29"}, "peaks_in_eV_(and_Mb)": {"r²SCAN, whole hole": "535.3 (1.28), 539.0 (0.76), 546.3 (0.35)", "r²SCAN, half a hole": "535.4 (1.43), 539.0 (0.99)", "LAK, whole hole": "535.3 (1.22), 539.1 (0.73), 546.2 (0.34)"}, "edge_eV": {"r²SCAN, whole hole": 532.39, "r²SCAN, half a hole": 532.4, "LAK, whole hole": 532.32}, "mean_energy_eV": {"r²SCAN, whole hole": 538.53, "r²SCAN, half a hole": 538.84, "LAK, whole hole": 538.48}}, "change_from_the_perfect_film_eV": {"edge": {"r²SCAN, whole hole": -0.66, "r²SCAN, half a hole": -0.71, "LAK, whole hole": -0.65}, "mean energy": {"r²SCAN, whole hole": -0.18, "r²SCAN, half a hole": -0.31, "LAK, whole hole": -0.16}}, "run_times": ["r²SCAN ground state, with core levels and field gradients, in VASP, 2 runs (167 to 168 atoms): 543 to 721 s each on 16 vCPUs (AMD EPYC, Intel Xeon).", "r²SCAN single point with a core hole, and its absorption at that density, in VASP, 2 runs (167 to 168 atoms): 1,731 to 2,270 s each on 16 vCPUs (AMD EPYC, Intel Xeon).", "r²SCAN single point with half a core hole, and its absorption at that density, in VASP, 2 runs (167 to 168 atoms): 2,226 to 2,462 s each on 16 vCPUs (Intel Xeon).", "LAK single point with a core hole, and its absorption at that density, in VASP, 2 runs (167 to 168 atoms): 1,620 to 2,334 s each on 16 vCPUs (AMD EPYC, Intel Xeon).", "LAK ground state, with core levels and field gradients, in VASP, 2 runs (167 to 168 atoms): 786 to 1,005 s each on 16 vCPUs (AMD EPYC)."]}